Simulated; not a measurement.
{"formula": "CuAsTe", "space_group": "Pnma", "property": "Raman spectrum", "method": {"name": "harmonic modes at Γ, from force constants by perturbation theory in r²SCAN", "program": "The DFT code, with our own scripts for the modes and their symmetries", "known_error": "In our tests on 8 metals, half of 23 measured Raman lines were met within 2.1%, but three were 13 to 15% off."}, "notes": ["Only a few kinds of bond are examined in naming a mode's motion, so it may also stretch others.", "The lines' areas aren't calculated.", "The k-points can move a metal's low modes far: in our tests a denser mesh raised one by half in one metal, and made a large imaginary one real in another.", "The values leave out spin–orbit coupling.", "The remaining notes are on the crystal's structure and ground state.", "r²SCAN puts Cu's and Ag's filled d levels too high, so such a compound's gap is typically 0.6 to 1.1 eV too narrow, and can close."], "caution": "Some of these results are doubtful; see the notes after them.", "structure": {"cell": {"a": 12.345, "b": 4.21, "c": 5.704}, "sites": [["Cu", "4c", 0.1635, 0.25, 0.1125], ["As", "4c", 0.0173, 0.25, 0.3758], ["Te", "4c", 0.3353, 0.25, 0.3639]], "relaxed_in": "r²SCAN", "starting_structure": "a calculated one from the Materials Project"}, "values": {"lines_allowed_by_symmetry": 18, "strongest_line_cm-1": null, "strongest_line_percent_of_area": null, "strongest_line_efficiency_1e-9_per_cm_per_sr": null, "total_efficiency_1e-9_per_cm_per_sr": null, "lines": [{"frequency_cm-1": 45, "symmetry": "B3g", "kinetic_energy_and_motion": "Te 63%, Cu 36%"}, {"frequency_cm-1": 55, "symmetry": "B1g", "kinetic_energy_and_motion": "Te 61%, Cu 39%"}, {"frequency_cm-1": 61, "symmetry": "Ag", "kinetic_energy_and_motion": "Te 59%, Cu 40%"}, {"frequency_cm-1": 76, "symmetry": "Ag", "kinetic_energy_and_motion": "Te 55%, As 25%, Cu 20%"}, {"frequency_cm-1": 87, "symmetry": "B2g", "kinetic_energy_and_motion": "Te 66%, Cu 21%"}, {"frequency_cm-1": 106, "symmetry": "B2g", "kinetic_energy_and_motion": "Te 45%, Cu 41%"}, {"frequency_cm-1": 141, "symmetry": "B3g", "kinetic_energy_and_motion": "As 99%"}, {"frequency_cm-1": 145, "symmetry": "Ag", "kinetic_energy_and_motion": "Cu 64%, Te 20%, As 17%"}, {"frequency_cm-1": 150, "symmetry": "B2g", "kinetic_energy_and_motion": "Te 49%, Cu 41%"}, {"frequency_cm-1": 150, "symmetry": "B1g", "kinetic_energy_and_motion": "As 97%"}, {"frequency_cm-1": 158, "symmetry": "B2g", "kinetic_energy_and_motion": "Cu 78%, Te 16%"}, {"frequency_cm-1": 173, "symmetry": "Ag", "kinetic_energy_and_motion": "Cu 59%, Te 39%"}, {"frequency_cm-1": 189, "symmetry": "B1g", "kinetic_energy_and_motion": "Cu 60%, Te 37%"}, {"frequency_cm-1": 190, "symmetry": "B3g", "kinetic_energy_and_motion": "Cu 62%, Te 36%"}, {"frequency_cm-1": 200, "symmetry": "B2g", "kinetic_energy_and_motion": "As 77%, Te 22%"}, {"frequency_cm-1": 205, "symmetry": "Ag", "kinetic_energy_and_motion": "As 74%, Te 25%"}, {"frequency_cm-1": 243, "symmetry": "B2g", "kinetic_energy_and_motion": "As 81%, Cu 18%; stretches Cu–As"}, {"frequency_cm-1": 246, "symmetry": "Ag", "kinetic_energy_and_motion": "As 81%, Cu 17%; stretches Cu–As"}], "optical_modes_by_where_symmetry_allows_them": {"Raman": "6Ag + 3B1g + 6B2g + 3B3g", "infrared": "5B1u + 2B2u + 5B3u", "neither Raman nor infrared": "3Au"}}, "ground_state": {"method": "r²SCAN", "program": "dft", "energy_above_hull_meV_per_atom": 0, "magnetic_order": "none"}, "notes_on_the_results": {"notes": ["In r²SCAN the crystal has no gap, so any laser would be in resonance.", "A separate calculation of its harmonic spectrum, by frozen waves, found no imaginary mode at its own wavevectors."]}, "run_times": {"this_property": ["r²SCAN DFPT Γ-point phonons with their ground state (12 atoms, 288 k-points): 49 min on 16 vCPUs (Intel Xeon)."]}}